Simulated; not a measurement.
{"formula": "La4Ni3Sn8", "space_group": "Pmm2", "property": "electric field gradients and quadrupole couplings", "method": {"name": "r²SCAN", "program": "our DFT code", "known_error": "In our tests on 74 crystals, 83 quadrupole couplings of various elements lay typically 10% from the measured ones, and within 25% four times in five, though small ones can be far off."}, "notes": ["The gradients are for atoms at rest. Vzz is the tensor's principal value of largest size. A coupling is the size of eQVzz/h, for the isotope's tabulated quadrupole moment Q (Stone, IAEA, INDC(NDS)-0833, 2021). A site's number counts its element's sites in the structure's order.", "Spin–orbit coupling is left out, which can move the gradients at and beside Sn. In our tests it moved some heavy elements' by next to nothing, and Bi's in Bi₂Se₃ by over half."], "caution": "Some of these results are doubtful; see the notes after them.", "values": {"sites": {"La1": {"Vzz_1e21_V_per_m2": -2.81, "asymmetry": 0.26, "Vzz_axis": "along b", "isotope": "139La", "quadrupole_coupling_size_MHz": 14.0, "highest_NQR_line_MHz": 2.98}, "La2": {"Vzz_1e21_V_per_m2": 4.46, "asymmetry": 0.58, "Vzz_axis": "along c (towards a neighbouring Ni)", "isotope": "139La", "quadrupole_coupling_size_MHz": 22.2, "highest_NQR_line_MHz": 4.59}, "La3": {"Vzz_1e21_V_per_m2": 3.75, "asymmetry": 0.92, "Vzz_axis": "along c (towards a neighbouring Ni)", "isotope": "139La", "quadrupole_coupling_size_MHz": 18.7, "highest_NQR_line_MHz": 3.64}, "La4": {"Vzz_1e21_V_per_m2": -2.2, "asymmetry": 0.1, "Vzz_axis": "along b", "isotope": "139La", "quadrupole_coupling_size_MHz": 11.0, "highest_NQR_line_MHz": 2.35}, "Ni1": {"Vzz_1e21_V_per_m2": -1.21, "asymmetry": 0.13, "isotope": "61Ni", "quadrupole_coupling_size_MHz": 4.74, "highest_NQR_line_MHz": 2.37}, "Ni2": {"Vzz_1e21_V_per_m2": -1.14, "asymmetry": 0.38, "isotope": "61Ni", "quadrupole_coupling_size_MHz": 4.45, "highest_NQR_line_MHz": 2.28}, "Ni3": {"Vzz_1e21_V_per_m2": 1.41, "asymmetry": 0.85, "isotope": "61Ni", "quadrupole_coupling_size_MHz": 5.51, "highest_NQR_line_MHz": 3.06}, "Sn1": {"Vzz_1e21_V_per_m2": -13.4, "asymmetry": 0.06}, "Sn2": {"Vzz_1e21_V_per_m2": 9.68, "asymmetry": 0.99}, "Sn3": {"Vzz_1e21_V_per_m2": 11.2, "asymmetry": 0.53}, "Sn4": {"Vzz_1e21_V_per_m2": 23.8, "asymmetry": 0.74}, "Sn5": {"Vzz_1e21_V_per_m2": -6.68, "asymmetry": 0.9}, "Sn6": {"Vzz_1e21_V_per_m2": 23.4, "asymmetry": 0.85}, "Sn7": {"Vzz_1e21_V_per_m2": -16.4, "asymmetry": 0.36}, "Sn8": {"Vzz_1e21_V_per_m2": -14.3, "asymmetry": 0.17}}}, "structure": {"cell": {"a": 4.543, "b": 4.529, "c": 18.14}, "sites": [["La", "1a", 0, 0, 0], ["La", "1b", 0, 0.5, 0.217], ["La", "1c", 0.5, 0, 0.5007], ["La", "1d", 0.5, 0.5, 0.7161], ["Ni", "1a", 0, 0, 0.7978], ["Ni", "1b", 0, 0.5, 0.427], ["Ni", "1c", 0.5, 0, 0.2916], ["Sn", "1a", 0, 0, 0.3592], ["Sn", "1a", 0, 0, 0.6601], ["Sn", "1b", 0, 0.5, 0.564], ["Sn", "1b", 0, 0.5, 0.8639], ["Sn", "1c", 0.5, 0, 0.154], ["Sn", "1c", 0.5, 0, 0.8649], ["Sn", "1d", 0.5, 0.5, 0.0539], ["Sn", "1d", 0.5, 0.5, 0.3589]], "relaxed_in": "r²SCAN", "starting_structure": "a calculated one from the Materials Project"}, "ground_state": {"method": "r²SCAN", "program": "our DFT code", "energy_above_hull_meV_per_atom": 1, "magnetic_order": "none"}, "notes_on_the_results": {"notes": ["The gradient at Ni1, Ni2 and Ni3 is less sure than the known error says. In our repeats of gradients over 0.3 × 10²¹ V/m² that passed our other checks, our DFT code's and VASP's sizes differed by over a quarter at 17 of 48 sites of Ni and 12 of 44 of Ir, against 4% of all others.", "At Ni1, Ni2, Ni3, Sn1, Sn2, Sn3, Sn4, Sn5, Sn6, Sn7 and Sn8, a coarser mesh of k-points may change the gradient by up to a quarter, or by 0.04 × 10²¹ V/m² where it is small.", "Where the asymmetry is near 1, Vzz's sign and axis say little."]}, "run_times": {"this_property": ["Our DFT code, r²SCAN single point with electric field gradients, 2 runs (15 atoms): 31 s (224 k-points) and 53 s (504 k-points) on 16 vCPUs (AMD EPYC)."]}}